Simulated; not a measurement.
{"step": "Al(C2H5)3F* + RuF4* → Al(C2H5)2F* + Ru(C2H5)F4*", "face": "RuAl(100)", "about": "Part of a network of reactions for the thermal atomic layer deposition of RuAl on itself. The slab was cut from the crystal at rev-vdW-DF2's lattice (a = 2.993 Å), and is 8.8 Å thick, with its lowest 57% of atoms held and Al outermost. In rev-vdW-DF2 it had the lowest surface energy of 8 endings of 5 low-index faces that aren't polar, each in its smallest cell, at chemical potentials midway between those of the film's equilibria with its two neighbouring solids. In rev-vdW-DF2's tests of this slab with Cl, CO and an adatom, a finer k-mesh than the energies' moved an energy of adsorption by up to 0.02 eV (0.9%), a wider cell (where the site was the same) by 0.02 eV (0.9%), and more held layers by 0.02 eV (1.2%), where the percentages are of those energies' mean size.", "method": "Plane-wave PAW DFT in our DFT code. rev-vdW-DF2 made the structures and vibrations, from starts that learned potentials proposed, and r²SCAN+rVV10, optB88-vdW and RPBE are single points on those structures. optB88-vdW is close kin to rev-vdW-DF2, so their agreement shows little, and RPBE has no dispersion, so it binds large fragments too weakly. A star marks what is adsorbed. Each fragment is alone in its cell on a clean face, where a film that grows is crowded and rough. Energies are electronic, with no zero-point energy unless they say so. The slab is Al72Ru54, with its lowest 72 atoms held, in a cell of 1.61 nm² by 30 Å, with a dipole correction. Its k-mesh is 2×2 shifted for structures and 3×3 for energies, which are extrapolated from a Gaussian smearing of 0.2 eV. Each energy had a search for lower electronic states. rev-vdW-DF2's also tested for a magnet, and the other methods have spin only where it found one. Wavenumbers are with the slab held still, so by the reduced mass the stretch of a bond to one of its atoms is too low, by up to about half where that atom is much the lighter. Reactants and products are each at their lowest found, and apart, from runs that aren't among those timed here. Atoms count as bonded within 1.22 times the sum of their covalent radii plus 0.1 Å, and hollows of different stacking aren't told apart.", "search": "The learned potential PET-MAD began 18 scans and 40 guesses with the bonds half made, and refined the lowest, which it also tried at 24 other places. Another learned potential climbed from 32 copies of the lowest tops. DFT tried 2 of the lowest paths, and a lower one may exist. Moves between sites and conformers are taken to be faster than the step. One calculator jumped between all these structures, which is the likely cause of any warning on its trajectory's energy.", "known_errors": ["Against 15 barriers of small molecules on Ru, Rh, Ir and NiAl, derived from measurements (three are those of functionals that match molecular beams, one of them RPBE), the mean absolute error was 0.41 eV (46% of the mean size) in rev-vdW-DF2, 0.50 (55%) in r²SCAN+rVV10, 0.35 (39%) in optB88-vdW and 0.16 (18%) in RPBE. On average rev-vdW-DF2 put the 7 from the gas 0.56 eV (77%) too low, the 5 splittings on the surface 0.29 eV (31%) too low and the 3 recombinations 0.28 eV (22%) too high. In rev-vdW-DF2, 29 differences between them of over 0.2 eV (0.87 on average) were 58% off, and 86% had the right sign. So rev-vdW-DF2 missed our pass mark (0.2 eV and 25%, with differences under 50% off and 85% right in sign). RPBE met it. Trends between faces are barely tested. No measured case had a halogen, a precursor or a large ligand, or was on Mo or a silicide.", "In all 26 whole reactions that were checked against tabulated enthalpies (of metal halides, carbonyls and RuO₄), all four methods put the way from the gaseous precursor to the film too far uphill, by a mean 1.6 to 1.9 eV a molecule (47% to 57% of the mean size). Their spread doesn't show this error, and how it's shared among the steps is unknown.", "A random 162 steps were searched again on PET-MAD alone, about three times as hard and from another seed. In rev-vdW-DF2 its top was over 0.1 eV lower (about 14% of a typical barrier) in 24, and that much higher in 11. Only 10 of the lower ones were converged saddles that lead to the products, and those were at most 0.5 eV lower.", "As a test of the program alone, VASP made r²SCAN+rVV10 single points on the same structures for 1099 steps of smaller fragments without spin. Its barriers differed from our DFT code's by a mean 0.004 eV (0.6% of their mean size), and by at most 0.03."], "outcome": "The top is a saddle that was converged on DFT's forces, with a negative curvature along its mode. DFT relaxations from its two sides gave the structures before and after it. Those could stop at 0.05 eV/Å, so either may be a shelf and no true minimum.", "top_above_the_reactants_eV": {"rev-vdW-DF2": 1.19, "r²SCAN+rVV10": 1.15, "optB88-vdW": 1.21, "RPBE": 1.23, "range": "0.08 eV, 7% of their mean size (0.06 eV without RPBE)"}, "reaction_energy_eV": {"rev-vdW-DF2": -0.23, "r²SCAN+rVV10": -0.32, "optB88-vdW": -0.1, "RPBE": -0.13, "range": "0.22 eV, 113% of their mean size (0.22 eV without RPBE)", "signs": "agree"}, "rates": {"about": "By transition-state theory, at kT/h over the highest in free energy of the top and the two sides, with no tunnelling, diffusion or count of equivalent paths. Where two fragments meet, a constant is per site, and is to be multiplied by both coverages. The adsorbate's atoms vibrate harmonically on a rigid slab, with imaginary modes and those under 50 cm⁻¹ raised to that, which understates the entropy of what is loosely bound.", "°C": [200, 300, 400], "forward": {"rev-vdW-DF2_zero_point_change_to_the_top_eV": 0.0, "rev-vdW-DF2_prefactor_over_the_top_at_300_°C_per_s": "6.3e+12", "log10_rate_constant_per_s": {"rev-vdW-DF2": [0.1, 2.3, 3.9], "r²SCAN+rVV10": [0.4, 2.6, 4.2], "optB88-vdW": [-0.2, 2.2, 3.8], "RPBE": [-0.5, 1.9, 3.6], "range": [0.9, 0.7, 0.6], "range_without_RPBE": [0.6, 0.4, 0.4]}}, "backward": {"rev-vdW-DF2_zero_point_change_to_the_top_eV": -0.04, "rev-vdW-DF2_prefactor_over_the_top_at_300_°C_per_s": "6.1e+13", "log10_rate_constant_per_s": {"rev-vdW-DF2": [-0.9, 1.8, 3.6], "r²SCAN+rVV10": [-1.5, 1.2, 3.1], "optB88-vdW": [0.2, 2.7, 4.4], "RPBE": [-0.4, 2.1, 3.9], "range": [1.7, 1.5, 1.3], "range_without_RPBE": [1.7, 1.5, 1.3]}}}, "in_rev-vdW-DF2": {"apart": {"Al(C2H5)3F*": "F to 1 Al", "RuF4*": "Ru to 4 Al and 1 Ru; F to 1 Al (×4)", "Al(C2H5)2F*": "Al to 4 Al and 1 Ru; C to 1 Al; F to 1 Al", "Ru(C2H5)F4*": "Ru to 4 Al; F to 1 Al (×4)"}, "along_the_path": {"before": {"eV_against_the_top_on_the_structures_mesh": -1.04, "parting_Al1–C9_Å": 1.98, "forming_C9–Ru24_Å": 5.65, "bonded": "C to 1 Al; F to 1 Al (×5); Ru to 4 Al and 1 Ru"}, "top": {"eV_against_the_top_on_the_structures_mesh": 0.0, "parting_Al1–C9_Å": 2.28, "forming_C9–Ru24_Å": 2.41, "bonded": "F to 1 Al (×5); Ru to 4 Al and 1 Ru"}, "after": {"eV_against_the_top_on_the_structures_mesh": -1.39, "parting_Al1–C9_Å": 3.77, "forming_C9–Ru24_Å": 2.07, "bonded": "F to 1 Al (×5); Ru to 4 Al"}}, "at_the_top": {"bonds_to_the_slab_Å": {"F23–Al(s)": [1.86], "Ru24–Al(s)": [2.7, 2.71, 2.79, 2.83], "Ru24–Ru(s)": [3.12], "F25–Al(s)": [1.78], "F26–Al(s)": [1.8], "F27–Al(s)": [1.79], "F28–Al(s)": [1.8]}, "own_bonds_Å": {"Al1–C2": 1.98, "C2–C5": 1.54, "Al1–C9": 2.28, "C9–C12": 1.51, "Al1–C16": 1.99, "C16–C19": 1.53, "Al1–F23": 1.9, "C9–Ru24": 2.41, "Ru24–F25": 2.12, "Ru24–F26": 2.12, "Ru24–F27": 2.14, "Ru24–F28": 2.13}, "bader_charge_e": -3.33, "bader_charges_e": {"Al1": 2.3, "C2": -0.63, "C5": 0.04, "C9": -0.52, "C12": 0.05, "C16": -0.62, "C19": 0.03, "F23": -0.95, "Ru24": 0.55, "F25": -0.84, "F26": -0.83, "F27": -0.83, "F28": -0.83}, "work_function_eV": {"clean": 3.39, "with_it": 4.12}, "d_band_centre_of_the_bonded_atoms_when_clean_eV": -1.23, "largest_move_of_a_slab_atom_Å": 0.21, "wavenumbers_cm-1": "441i 20i 25 47 56 61 64 71 81 86 102 109 111 123 140 148 157 172 178 188 194 203 219 242 248 255 303 330 343 353 358 383 422 429 431 450 476 512 565 584 615 637 805 866 886 900 926 933 980 984 1027 1045 1167 1171 1174 1201 1215 1338 1349 1363 1374 1391 1397 1418 1429 1437 1446 1450 1461 2801 2889 2894 2920 2921 2922 2930 2935 2962 2969 2969 2983 2986 3009 3133", "structure_Å": "Al1 0.00 0.00 3.71; C2 1.55 0.34 4.89; H3 2.08 1.21 4.48; H4 2.27 -0.50 4.83; C5 1.18 0.61 6.36; H6 0.47 1.44 6.45; H7 0.72 -0.27 6.83; H8 2.06 0.87 6.97; C9 -0.56 -2.19 3.97; H10 -1.58 -1.82 3.86; H11 0.21 -2.09 3.20; C12 -0.16 -2.91 5.24; H13 -0.77 -3.81 5.40; H14 -0.28 -2.28 6.14; H15 0.89 -3.23 5.20; C16 -1.58 1.20 3.75; H17 -2.35 0.82 3.05; H18 -2.05 1.14 4.75; C19 -1.26 2.66 3.43; H20 -2.15 3.31 3.41; H21 -0.55 3.10 4.15; H22 -0.77 2.76 2.44; F23 0.80 0.45 2.04; Ru24 -1.08 -3.28 1.89; F25 -1.31 -1.17 1.78; F26 -3.20 -3.28 1.96; F27 1.06 -3.40 1.89; F28 -1.02 -5.41 1.99; Al(s) 0.92 0.71 0.20; Ru(s) -1.18 -3.48 -1.23; Al(s) -1.14 -5.56 0.20; Al(s) -1.17 -1.34 0.01; Al(s) 0.95 -3.43 0.10; Al(s) -3.27 -3.43 0.17"}}, "notes": ["Whatever has over nine atoms other than H is in a wider cell than the rest. Each energy is taken against its own cell's clean slab."], "run_times": ["a search for a fragment's poses with the learned potential PET-MAD (149 atoms): 1,975 s on 16 vCPUs (Intel Xeon).", "a search for a step's saddles with the learned potential PET-MAD (154 atoms): 3,510 s on 16 vCPUs (Intel Xeon).", "rev-vdW-DF2 search for a saddle and its ends in our DFT code, with the learned potential PET-MAD choosing the steps, 2 runs (154 atoms): 2,544 to 2,775 s each on 16 vCPUs (Intel Xeon).", "rev-vdW-DF2 relaxation of a slab in our DFT code (126 atoms): 84 s on 16 vCPUs (AMD EPYC).", "rev-vdW-DF2 single point on a slab in our DFT code, with a search for lower electronic states, 2 runs (126 atoms): 59 to 556 s each on 16 vCPUs (AMD EPYC).", "r²SCAN+rVV10 single point on a slab in our DFT code, with a search for lower electronic states, 2 runs (126 to 154 atoms): 273 to 305 s each on 16 vCPUs (AMD EPYC).", "optB88-vdW single point on a slab in our DFT code, with a search for lower electronic states, 2 runs (126 to 154 atoms): 97 to 100 s each on 16 vCPUs (AMD EPYC).", "RPBE single point on a slab in our DFT code, with a search for lower electronic states, 2 runs (126 to 154 atoms): 68 to 268 s each on 16 vCPUs (AMD EPYC, Intel Xeon).", "searches for saddles and their ends with a learned potential, and not DFT (154 atoms): 91 s on one shared H100.", "a run of our DFT code that needed more memory (154 atoms): 811 s on 16 vCPUs (Intel Xeon).", "rev-vdW-DF2 single point on a slab in our DFT code, with a search for lower electronic states (154 atoms): 357 s on 32 vCPUs (AMD EPYC).", "rev-vdW-DF2 force constants of an adsorbate by finite differences in our DFT code, 5 runs (154 atoms): 759 to 3,911 s each on 16 vCPUs (AMD EPYC, Intel Xeon)."]}